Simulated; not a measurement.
{"formula": "CsK2Mo3F12", "space_group": "R-3m", "property": "refractive index and optical absorption", "method": {"name": "r²SCAN+U by independent particles, moved to HSE06's gap, without excitons, local fields, phonons or spin–orbit coupling", "program": "dft", "known_error": "We have no test on magnets, and in our tests on 54 other crystals with direct gaps over 1.2 eV, it missed the refractive index measured below the gap by 3% on average."}, "notes": ["In a magnet one shift for all transitions is crude, and those within an ion's own shell, which colour many such crystals, are missing.", "The onsets share the error of HSE06's gap. In our one test on a magnet of a 4d or 5d metal HSE06's gap was about 2 eV wider than the measured one, and in 44 magnetic insulators of 3d metals it missed by 0.7 eV on average.", "The remaining notes are on the crystal's structure and ground state.", "The gap in r²SCAN+U may be too narrow, but a U on Mo or W can also open a gap in a crystal that is really a metal.", "r²SCAN+U can choose the wrong magnetic order, or give one to a crystal that really has none."], "caution": "Some of these results are doubtful; see the notes after them.", "structure": {"cell": {"a": 7.812, "c": 19.211}, "sites": [["Cs", "3a", 0, 0, 0], ["K", "6c", 0, 0, 0.3622], ["Mo", "9d", 0.5, 0, 0.5], ["F", "18h", 0.1293, 0.8707, 0.1446], ["F", "18h", 0.1342, 0.8658, 0.7305]], "relaxed_in": "r²SCAN+U (U = 2.7 eV on Mo)", "starting_structure": "a calculated one from the Alexandria database"}, "values": {"refractive_index_at_long_wavelengths": 1.51, "electronic_permittivity": 2.29, "refractive_index_at_589_nm": 1.53, "refractive_index_at_589_nm_by_polarisation": {"across c": 1.51, "along c": 1.55}, "birefringence_at_long_wavelengths": 0.036, "birefringence_at_589_nm": 0.037, "abbe_number": 49, "onset_of_direct_absorption_at_1_per_μm_eV": 4.4, "onset_above_band_gap_eV": 0.93, "onset_of_direct_absorption_at_10_per_μm_eV": 7.36, "direct_absorption_at_589_nm_per_μm": 0, "efficiency_of_an_ideal_solar_cell_0.5_μm_thick_by_direct_absorption_percent": 0.1}, "ground_state": {"method": "r²SCAN+U", "program": "dft", "energy_above_hull_meV_per_atom": 43, "magnetic_order": "ferrimagnetic", "kind_of_order_is_decided_in_this_method": false}, "notes_on_the_results": {"notes": ["Every transition is moved down by 0.16 eV, which makes the least direct gap 3.54 eV, as in HSE06. The band gap in HSE06 is 3.47 eV, and without a phonon or the flip of a spin nothing is absorbed between the two.", "The transition across r²SCAN+U's least direct gap, at Γ, is forbidden or nearly so: its Kane energy 2|p|²/m is under 0.01 eV. No transition at that point up to 3.0 eV higher has a mean Kane energy of 1 eV.", "Direct absorption that is under 1 per μm, but can still matter in a thick piece, begins at the least direct gap of 3.54 eV.", "Some polarisation reaches 1 per μm at 4.31 eV, and at 6.70 eV all of them do, a spread of 2.39 eV. By axis, it is first reached at 4.34 eV across c and 6.69 eV along c. In between, the strongest absorption falls back to 1.6 per μm, at 6.24 eV.", "Up to 11 eV, the mean ε₂, smoothed by 0.1 eV, has peaks of 0.19 at 5.0 eV and 2.6 at 9.9 eV.", "The order of its spins splits polarisations that the given structure makes alike, so the spread of the onsets is unsure, and the birefringence may owe something to that order.", "The remaining notes are on the crystal's structure and ground state.", "The magnetic order is undecided, since the lowest states are too close to rank with confidence.", "The gap depends on the order: in r²SCAN+U and on the same k-points, another state, with opposed spins and no net moment, has a gap that is 0.28 eV wider."]}, "run_times": {"this_property": ["HSE06 single point with band energies (18 atoms, 16 k-points, bands at 3 k-points, spin-polarised): 54 s on 16 vCPUs (Intel Xeon).", "PBEsol+U single point (18 atoms, 2×2×2 k-mesh, spin-polarised): 13 s on 4 vCPUs (Intel Xeon).", "HSE06 single point (18 atoms, 16 k-points, spin-polarised): 22 s on 16 vCPUs (Intel Xeon).", "r²SCAN+U single point with independent-particle optics (18 atoms, 128 k-points, 160 bands, k·p interpolation between the k-points, spin-polarised): 1.9 min on 16 vCPUs (Intel Xeon).", "r²SCAN+U single point with independent-particle optics (18 atoms, 128 k-points, 1 k-point for the optics, 51 empty bands, spin-polarised): 30 s on 16 vCPUs (AMD EPYC).", "Together these used 60 vCPU-minutes."]}}